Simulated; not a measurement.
{"formula": "Li2SrZnF6", "space_group": "R3", "property": "spin–orbit splittings at the band edges", "method": {"name": "r²SCAN with spin–orbit coupling", "program": "dft", "known_error": "In our tests on 11 semiconductors with no atom heavier than tellurium, r²SCAN's split-off energies were typically 5% under the measured ones (in Carrier and Wei, arXiv:cond-mat/0403409), while its gaps are usually too narrow, and its spin splittings have had only one test against measurement (Sakano et al., arXiv:1205.3005)."}, "notes": ["The bands, and so the gap, were made self-consistent with spin–orbit coupling, with no atom moved.", "Coordinates of k are in the reciprocal axes of the conventional cell.", "The remaining notes are on the crystal's structure and ground state.", "The gap of a halide in r²SCAN is typically 25 to 35% too narrow, by our tests."], "values": {"r²SCAN_gap_without_the_coupling_eV": 6.2, "r²SCAN_gap_with_the_coupling_eV": 6.19, "valence_top_at": "near k = (0, 0, 0.62)", "conduction_bottom_at": "Γ", "valence_spin_splitting_meV": 2, "conduction_spin_splitting_meV": 0, "conduction_spin_splitting_coefficient_α_eV_Å": "under 0.05"}, "structure": {"cell": {"a": 5.29, "c": 13.997}, "sites": [["Li", "3a", 0, 0, 0], ["Li", "3a", 0, 0, 0.4933], ["Sr", "3a", 0, 0, 0.2269], ["Zn", "3a", 0, 0, 0.7018], ["F", "9b", 0.0011, 0.3525, 0.7582], ["F", "9b", 0.0152, 0.5717, 0.2645]], "relaxed_in": "r²SCAN", "starting_structure": "a calculated one from the Alexandria database"}, "ground_state": {"method": "r²SCAN", "program": "dft", "energy_above_hull_meV_per_atom": 61, "magnetic_order": "none"}, "notes_on_the_results": {"notes": ["Without the coupling, neither edge is a threefold level that lies clear of the other bands, so no split-off energy is given.", "Spins at the valence edge: the band's two branches lie 2.0 meV apart. The edge is a valley away from the k-points at which time reversal makes them meet, so it has no linear coefficient.", "Spins at the conduction edge: the band's two branches lie within 1 meV of each other. Near Γ they have no splitting that is linear in k, or one with a coefficient under 0.05 eV Å."]}, "run_times": {"this_property": ["r²SCAN+SOC single point with band energies (10 atoms, 98 k-points, with a search for the band edges over many further k-points): 29 s on 16 vCPUs (Intel Xeon)."]}}